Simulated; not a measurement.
{"formula": "Cs2SnI2Cl2", "space_group": "I4/mmm", "property": "relaxed structure and formation energy", "method": {"name": "r²SCAN+rVV10", "program": "our DFT code", "known_error": "On compounds with a large volume per atom in our tests, it missed measured formation enthalpies by 0.06 eV per atom and volumes by 1.7% on average. Its competing phases and elements may have used one too. Put on one zero, their energies agreed within 0.13 meV per atom in nine of ten, but about one magnetic run in fifty ended in another state."}, "notes": ["The values with spin–orbit coupling rest on a further run, with no atom moved. All the others leave it out. In our tests on six compounds, our DFT code and VASP differed by 0.01 eV per atom on average in the coupling's effect on the formation energy.", "The hull is built from a list of measured and predicted phases of these elements, in the same method. Most of those were relaxed by a learned potential and then loosely by DFT, which in a few left the potential's cell as it was.", "The formation energy is relative to bcc Cs, grey Sn, solid I₂ and Cl₂ molecules.", "Our list of phases has no other structure of this formula, so none was compared.", "The gap of a halide in r²SCAN+rVV10 is typically 25 to 35% too narrow, by our tests.", "With spin–orbit coupling a gap in r²SCAN+rVV10 is usually too narrow, so it needn't be nearer the real one than the gap without."], "caution": "Some of these results are doubtful; see the notes after them.", "values": {"formation_energy_eV_per_atom": -1.599, "energy_above_hull_meV_per_atom": 0, "cohesive_energy_eV_per_atom": 3.11, "band_gap_eV": 1.63, "gap_is_direct": true, "least_direct_gap_eV": 1.63, "density_g_per_cm3": 4.06, "volume_Å3_per_atom": 41.45, "magnetic_order": "none", "formation_energy_with_spin_orbit_eV_per_atom": -1.588, "band_gap_with_spin_orbit_eV": 1.46, "least_direct_gap_with_spin_orbit_eV": 1.46, "dimensions_of_bonding": 3, "is_polar": false, "nearest_neighbours_Å": {"Sn–Cl": 2.78, "Sn–I": 3.16, "Cs–Cl": 3.69}, "neighbours": {"Cs": "4 Cl at 3.69 Å and 5 I (1 at 3.82 and 4 at 4.00 Å)", "Sn": "4 Cl at 2.78 Å and 2 I at 3.16 Å [SnCl₄I₂ octahedron]", "I": "1 Sn at 3.16 Å and 5 Cs (1 at 3.82 and 4 at 4.00 Å)", "Cl": "2 Sn at 2.78 Å (180° apart) and 4 Cs at 3.69 Å"}, "lowest_mixture_of_other_formulas": [{"formula": "CsSnCl3", "space_group": "P2_1/c", "share_of_atoms": 0.476, "formation_energy_eV_per_atom": -1.724, "structure_is_from": "the Materials Project"}, {"formula": "CsI", "space_group": "Pm-3m", "share_of_atoms": 0.286, "formation_energy_eV_per_atom": -1.802, "structure_is_from": "the Materials Project"}, {"formula": "CsSnI3", "space_group": "Pnma", "share_of_atoms": 0.238, "formation_energy_eV_per_atom": -1.071, "structure_is_from": "the Materials Project"}], "energy_above_that_mixture_meV_per_atom": -8}, "measured": ["Measured: band gap 2.62 eV.", "Measured: optical gap 2.62 eV.", "Measured: optical gap 2.62 eV (powder, diffuse reflectance)."], "structure": {"cell": {"a": 5.555, "c": 18.804}, "sites": [["Cs", "4e", 0, 0, 0.3711], ["Sn", "2a", 0, 0, 0], ["I", "4e", 0, 0, 0.1681], ["Cl", "4c", 0, 0.5, 0]], "relaxed_in": "r²SCAN+rVV10", "before_relaxation": {"source": "a calculated one from the Open Quantum Materials Database", "space_group": "I4/mmm", "cell": {"a": 5.644, "c": 19.134}, "sites": [["Cs", "4e", 0, 0, 0.3684], ["Sn", "2a", 0, 0, 0], ["I", "4e", 0, 0, 0.1671], ["Cl", "4c", 0, 0.5, 0]]}}, "notes_on_the_results": {"notes": ["A learned potential took the relaxation's first steps, and DFT finished it. Its relaxation looked for no distortion of lower symmetry, except any that an order of spins or orbitals brings. A separate calculation of its harmonic phonons, in the same method, gave an imaginary mode. That may mean that the crystal would distort at 0 K. These values are for the structure as given.", "Through its 2 I and 4 Cl, Sn shares corners with 4 Sn (Sn–Cl–Sn 180°). That count leaves out Cs.", "The relaxed crystal is itself among the listed phases, one from OQMD.", "No moments survive from a start with parallel spins.", "The band gap is direct, at the zone-boundary point k = (0.5, 0.5, 0). Here k is in the reciprocal axes of the conventional cell."]}, "run_times": {"relaxation_and_ground_state": ["Our DFT code, r²SCAN+rVV10 single point, 2 runs (7 atoms, 32 k-points): 5 s and 8 s (spin-polarised) on 4 vCPUs (AMD EPYC).", "Our DFT code, r²SCAN+rVV10 relaxation (7 atoms, 32 k-points, 6 steps): 11 s on 4 vCPUs (AMD EPYC).", "Our DFT code, r²SCAN+rVV10 relaxation (7 atoms, 147 k-points, 5 steps): 8 s on 16 vCPUs (AMD EPYC).", "Our DFT code, r²SCAN+rVV10 single point with band energies, 2 runs (7 atoms, 32 k-points): 9 s (bands at 16 k-points) and 15 s (bands at 51 k-points) on 4 vCPUs (AMD EPYC).", "Our DFT code, r²SCAN+rVV10+SOC single point with band energies, 2 runs (7 atoms, 32 k-points): 8 s (bands at 8 k-points) and 11 s (with a search for the band edges over many further k-points) on 16 vCPUs (AMD EPYC).", "Together these used 10 vCPU-minutes."]}}